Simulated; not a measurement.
{"material": "AuAl with In on 1 of 12 Al sites", "family": "alloyed compounds of solder joints and wire bonds", "design": {"compound": "AuAl", "pad_additive": "none", "pad_percent": 10, "solder_additive": "In", "solder_percent": 10}, "formula": "Au12Al11In", "started_from": "a structure of the plain compound from a list of calculated crystals, which a learned potential may have relaxed", "space_group_of_that_start": "P2_1/m", "method": "r²SCAN, at 0 K, with the cell and atoms relaxed and without spin–orbit coupling", "check_against_measurements": {"summary": "For plain compounds the change of volume passed its check against diffraction, where differences between two missed by 1.6 percentage points (root mean square, 106 crystals), or 2.1 for those of Fe and Co (19). So did an additive's effect on it in alloys without Fe or Co, missing by 0.8 in 10 series. The heat was compared with calorimetry on 52 crystals, and on 11 additions, whose effects it missed by 3.7 kJ for each mole of atoms, against a bar of 2.5, and the energy above rivals is unchecked.", "properties": {"change of volume": {"bar": "missed, with an error in an additive's effect of 1.01 percentage points in alloys with Fe or Co, the only ones that missed, against a bar of 1 and 1.7 for predicting no change", "least_change_taken_as_resolved": "2.2 percentage points"}, "heat of reaction": {"bar": "missed, with an error in a change of 11 kJ for each mole of atoms, against a bar of 8 and 27 for predicting no change", "least_change_taken_as_resolved": "11.1 kJ/mol of atoms"}}}, "warnings": "The compound is in the lowest of the ordered structures that were tried, which isn't always the one that is known, and it may form only when hot or under pressure. Most measured compounds of Cu, Ni, Fe and Co give out more heat than is calculated, so a positive heat needn't mean that one doesn't form. The rivals are the elements and a list of binary compounds, calculated in the same way, with no solid solutions or ternary compounds. Phonons aren't tested.", "volume_change_on_forming_from_the_solid_elements_percent": 1.89, "heat_of_formation_kJ_per_mole_of_atoms": -37.19, "energy_above_its_rivals_kJ_per_mole_of_atoms": 0.78, "rivals_lowest_mixture_by_shares_of_the_atoms": {"Au2Al": 0.063, "AuAl": 0.875, "AuIn2": 0.062}, "largest_move_of_an_atom_on_relaxing_angstrom": 0.24, "largest_strain_of_the_cells_shape_percent": 4.1, "passes_the_test_of_stability": true, "test_of_stability": "On relaxing, no atom moves by over 0.6 Å and the cell's shape strains by at most 12%. The crystal also lies at most 5 kJ for each mole of atoms above its rivals, or, if the compound without additives already lies above its own rivals, at most 5 kJ more than that.", "volume_cubic_angstrom_per_atom": 17.481, "density_g_per_cm3": 10.984, "structure_before_relaxing": {"cell_angstrom": [[7.2554, 0.0, 0.0], [-1.8069, 7.0295, 0.0], [-2.1215, -3.9792, 8.3399]], "symbols": ["Al", "Al", "Al", "Al", "Au", "Au", "Au", "Au", "Al", "Al", "Al", "Al", "Au", "Au", "Au", "Au", "Al", "In", "Al", "Al", "Au", "Au", "Au", "Au"], "fractional_positions": [[0.01381, 0.43598, 0.83608], [0.65285, 0.56402, 0.83059], [0.22721, 0.07262, 0.5477], [0.43946, 0.92738, 0.11896], [0.32014, 0.69027, 0.81006], [0.34653, 0.30973, 0.8566], [0.02225, 0.8114, 0.01957], [0.64442, 0.1886, 0.64709], [0.68048, 0.43598, 0.50275], [0.31952, 0.56402, 0.49725], [0.89388, 0.07262, 0.21437], [0.10612, 0.92738, 0.78563], [0.9868, 0.69027, 0.47673], [0.0132, 0.30973, 0.52327], [0.68891, 0.8114, 0.68624], [0.31109, 0.1886, 0.31376], [0.34715, 0.43598, 0.16941], [0.98619, 0.56402, 0.16392], [0.56054, 0.07262, 0.88104], [0.77279, 0.92738, 0.4523], [0.65347, 0.69027, 0.1434], [0.67986, 0.30973, 0.18994], [0.35558, 0.8114, 0.35291], [0.97775, 0.1886, 0.98043]]}, "structure_after_relaxing": {"cell_angstrom": [[7.2639, 0.2221, 0.0042], [-1.5949, 7.0376, -0.038], [-2.2408, -4.1247, 8.1705]], "symbols": ["Al", "Al", "Al", "Al", "Au", "Au", "Au", "Au", "Al", "Al", "Al", "Al", "Au", "Au", "Au", "Au", "Al", "In", "Al", "Al", "Au", "Au", "Au", "Au"], "fractional_positions": [[0.01225, 0.42237, 0.82364], [0.65638, 0.58119, 0.83834], [0.22294, 0.04973, 0.54199], [0.43792, 0.94738, 0.12471], [0.31339, 0.68687, 0.81344], [0.3585, 0.3118, 0.85248], [0.03289, 0.81648, -0.0009], [0.64029, 0.194, 0.6601], [0.67255, 0.41448, 0.49885], [0.32171, 0.58015, 0.50424], [0.88127, 0.04797, 0.19912], [0.12297, 0.94944, 0.79072], [0.97346, 0.68623, 0.49181], [0.02367, 0.30613, 0.51419], [0.69573, 0.80507, 0.67813], [0.29427, 0.1886, 0.32032], [0.34185, 0.41821, 0.16529], [0.98827, 0.58987, 0.17409], [0.55962, 0.05671, 0.88015], [0.78635, 0.94642, 0.45945], [0.62692, 0.69048, 0.14606], [0.67992, 0.30626, 0.19099], [0.38765, 0.81885, 0.35883], [0.9692, 0.1853, 0.97399]]}, "additives_sites": "One ordered arrangement, the lowest that the learned potential PET-MAD found on relaxing candidates. It also gave the starting volume.", "unused_percentage": "Where the design's additive is \"none\", nothing is added, and the percentage beside it has no effect.", "run_times": ["search of arrangements with the learned potential PET-MAD (24 atoms): 22 s on 16 vCPUs (AMD EPYC).", "r²SCAN relaxation of the cell, 2 runs (24 atoms): 634 to 2,519 s each on 16 vCPUs (AMD EPYC, Intel Xeon).", "r²SCAN bands in the DFT code (24 atoms): 116 s on 16 vCPUs (AMD EPYC)."]}